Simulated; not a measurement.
{"series": "SiI3N(CH3)2*, on the clean faces of conductors", "what_changes": "the face", "about": "These values are gathered from the members' own records, and the series may have further members that aren't given here. A pair of members is compared in the methods that have both. The methods disagree on it if two put it in opposite orders, each by more than any stated margin, and it's otherwise too close to tell if one is within that margin. Signs are counted likewise. A percentage is null where the mean size is within the margin. Agreement between methods doesn't show that they're right.", "quantities": [{"quantity": "the energy of SiI3N(CH3)2(g) → SiI3N(CH3)2*, in eV", "methods_and_checks": ["Plane-wave PAW DFT. rev-vdW-DF2 made the structures and vibrations, from starts that learned potentials proposed, and r²SCAN+rVV10, optB88-vdW and RPBE are single points on those structures. optB88-vdW is close kin to rev-vdW-DF2, so their agreement shows little, and RPBE has no dispersion, so it binds large fragments too weakly. A star marks what is adsorbed. Each fragment is alone in its cell on a clean face, where a film that grows is crowded and rough. Energies are electronic, with no zero-point energy unless they say so. Against 9 binding energies of H, O and small molecules on Ru, Rh and Ir, derived from measurements, the mean absolute error was 0.33 eV (29% of the mean size) in rev-vdW-DF2, 0.49 (43%) in r²SCAN+rVV10, 0.33 (29%) in optB88-vdW and 0.29 (25%) in RPBE. In rev-vdW-DF2, all of them were too strong. RPBE's error is mostly that of NH₃ and two alkanes, which it binds too weakly or not at all. In rev-vdW-DF2, 7 differences between them of over 0.2 eV (0.61 on average) were 25% off, and 100% had the right sign. So rev-vdW-DF2 missed our pass mark (0.2 eV and 25%, with differences under 50% off and 85% right in sign). Trends between faces are barely tested. No measured case had a halogen, a precursor or a large ligand, or was on Mo or a compound."], "members": [{"member": "C49-TiSi₂(021)", "note": "In DFT 1 of its 5 starts didn't stay whole, and the lowest of those became SiI2N(CH3)2* + I*, so this minimum may be a high and short-lived one, whose energy is no guide to how strongly the face binds it.", "rev-vdW-DF2": -0.91, "r²SCAN+rVV10": -0.78, "optB88-vdW": -0.97, "RPBE": 0.58}, {"member": "C54-TiSi₂(111)", "rev-vdW-DF2": -0.92, "r²SCAN+rVV10": -0.89, "optB88-vdW": -1.01, "RPBE": 0.43}, {"member": "C54-TiSi₂(131)", "note": "In DFT 2 of its 3 starts didn't stay whole, and the lowest of those became SiIN(CH3)2* + 2 I*, so this minimum may be a high and short-lived one, whose energy is no guide to how strongly the face binds it.", "rev-vdW-DF2": -1.82, "r²SCAN+rVV10": -1.77, "optB88-vdW": -1.96, "RPBE": -0.38}, {"member": "HfSi(210)", "note": "In DFT 2 of its 5 starts didn't stay whole, and the lowest of those became SiI2N(CH3)2* + I*, so this minimum may be a high and short-lived one, whose energy is no guide to how strongly the face binds it.", "rev-vdW-DF2": -2.52, "r²SCAN+rVV10": -2.47, "optB88-vdW": -2.58, "RPBE": -0.78}, {"member": "Mo₃Si(110)", "r²SCAN+rVV10": -1.4, "optB88-vdW": -1.57, "RPBE": 0.38}, {"member": "Mo₅Si₃(110)", "rev-vdW-DF2": -1.03, "r²SCAN+rVV10": -1.04, "optB88-vdW": -1.12, "RPBE": 0.28}, {"member": "NbSi₂(10-12)", "rev-vdW-DF2": -1.09, "r²SCAN+rVV10": -1.03, "optB88-vdW": -1.1, "RPBE": 0.55}, {"member": "TaSi₂(10-12)", "rev-vdW-DF2": -0.95, "r²SCAN+rVV10": -0.94, "optB88-vdW": -1.01, "RPBE": 0.54}, {"member": "TiSi(210)", "rev-vdW-DF2": -1.37, "r²SCAN+rVV10": -1.33, "optB88-vdW": -1.49, "RPBE": 0.09}, {"member": "Ti₅Si₃(0001)", "note": "It has no spin in r²SCAN+rVV10, which would make the slab a stronger magnet. Its energy includes rev-vdW-DF2's change with spin less the clean slab's, of 0.00 eV. It had the program's warning on its electronic state: unconfirmed state.", "rev-vdW-DF2": -2.0, "r²SCAN+rVV10": -2.03, "optB88-vdW": -2.04, "RPBE": -0.22}, {"member": "ZrSi₂(021)", "note": "In DFT 2 of its 5 starts didn't stay whole, and the lowest of those became SiI2N(CH3)2* + I*, so this minimum may be a high and short-lived one, whose energy is no guide to how strongly the face binds it.", "rev-vdW-DF2": -1.07, "r²SCAN+rVV10": -0.99, "optB88-vdW": -1.14, "RPBE": 0.51}, {"member": "hexagonal MoSi₂(10-11)", "rev-vdW-DF2": -0.86, "r²SCAN+rVV10": -0.86, "optB88-vdW": -1.01, "RPBE": 0.3}, {"member": "tetragonal MoSi₂(110)", "rev-vdW-DF2": -2.88, "r²SCAN+rVV10": -2.75, "optB88-vdW": -2.91, "RPBE": -1.06}, {"member": "tetragonal MoSi₂(112)", "rev-vdW-DF2": -1.19, "r²SCAN+rVV10": -1.21, "optB88-vdW": -1.28, "RPBE": 0.45}, {"member": "tetragonal WSi₂(112)", "rev-vdW-DF2": -1.21, "r²SCAN+rVV10": -1.25, "optB88-vdW": -1.3, "RPBE": 0.44}]}]}